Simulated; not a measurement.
{"formula": "Pd5AuBi4", "space_group": "I4", "property": "plasma frequency and Fermi velocity", "method": {"name": "r²SCAN", "program": "The DFT code and BoltzTraP2 26.3.1", "known_error": "In our tests on 28 metals, its plasma frequencies missed the measured ones by 13% in the median and were mostly too high, most of all in the magnets Fe and FeSn, at 1.7 and 2.6 times the measured."}, "notes": ["BoltzTraP2 interpolated the bands from 1155 irreducible k-points. The sums over the Fermi surface are at 300 K, without spin–orbit coupling. The plasma frequency is Drude's, unscreened. All electrons are taken to have one mean free path λ, which isn't calculated. Correlations that make electrons heavier are left out."], "structure": {"cell": {"a": 8.548, "c": 5.729}, "sites": [["Pd", "2a", 0, 0, 0], ["Pd", "8c", 0.0924, 0.2564, 0.7342], ["Au", "2a", 0, 0, 0.4862], ["Bi", "8c", 0.0717, 0.304, 0.2257]], "relaxed_in": "r²SCAN", "starting_structure": "a calculated one from the Alexandria database"}, "values": {"plasma_frequency_eV": 4.4, "rms_fermi_velocity_1e5_m_per_s": 6.24, "resistivity_times_mean_free_path_1e-16_ohm_m2": 16.9, "lowest_plasma_frequency_eV": 4.4, "highest_plasma_frequency_eV": 4.42, "resistivity_times_mean_free_path_along_best_axis_1e-16_ohm_m2": 16.0, "resistivity_times_mean_free_path_along_worst_axis_1e-16_ohm_m2": 17.4}, "ground_state": {"method": "r²SCAN", "program": "dft", "energy_above_hull_meV_per_atom": 98, "magnetic_order": "none"}, "notes_on_the_results": {"notes": ["The plasma frequency is 4.40 eV in the ab plane and 4.42 along c, with a root mean square of 4.40. On their own k-mesh, these sums have 0.40 states per eV and atom at the Fermi level.", "The resistivity times λ is 17.4 × 10⁻¹⁶ Ω m² in the ab plane and 16.0 along c, with a harmonic mean of 16.9."]}, "run_times": {"this_property": ["r²SCAN single point with band energies (10 atoms, 256 k-points, bands at 56 k-points): 47 s on 4 vCPUs (Intel Xeon).", "r²SCAN single point with band energies, 6 runs (10 atoms, 256 k-points): from 21 s (bands at 168 k-points) to 47 s (bands at 395 k-points) on 16 vCPUs, summing to 3.4 min.", "BoltzTraP2, band interpolation and Boltzmann transport, 4 runs (10 atoms, 5 bands): from 5 s (56 irreducible k-points) to 11 s (1,155 irreducible k-points) on 4 vCPUs (Intel Xeon), summing to 30 s.", "Together these used 59 vCPU-minutes."]}}